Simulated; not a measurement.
{"material": "amorphous SiO₂/largely crystalline HfO₂ with an oxide layer of 50% W and 50% Yb, at 10.9×10¹⁴ cations/cm²", "family": "thinner and thicker dipole layers between amorphous silica and largely crystalline hafnia", "design": {"dopant": "Yb", "codopant": "W", "share": 50, "cations": 12}, "added_cations_1e14_per_cm2": {"W": 5.44, "Yb": 5.44}, "method": "Learned potentials made this structure. NEP89 quenched the two films, and PET-MAD relaxed them, and then, with every mass set to 25 u, melted the middle of the stack at 5000 K, held it at 3200 K for 4.5 ps, cooled it to 1400 K in 9 ps and then to 100 K, and relaxed it. r²SCAN in VASP at 420 eV (PAW, Γ point, dipole correction) then relaxed it for up to 12 steps, towards 0.12 eV/Å. Atoms tagged 0 stayed where the potentials put them, and those tagged 2 moved as one body. A threshold shift is the vacuum step of a blank, which is the same stack with a layer of HfO₂, less this stack's. The learned potential is poor for open 4f shells, so it melted Lu in place of Yb, and only the DFT relaxation tells the two apart. There Yb is trivalent, with its 4f electrons held in the core, so their levels are left out of the gap. Our DFT code has no PAW file of Eu, Gd or Yb with 4f in the core, so VASP calculated these cells. The undoped ones are our DFT code's. The blank's layer has as many cations as this one. What HSE06 adds to the blank is taken from a blank with eight. No cell was tested for whether bonds still join the silica to the hafnia.", "check_against_measurements": "At this dose the method failed its check. With La, Al and Y, mean shifts from the blank were 0.37 V off, where predicting no shift gives 0.29, though the three came out in the measured order. From the stack with no layer, which wasn't the check's zero, they were 0.20 V off. The measured values were interpolated or scaled from other doses, and the other elements and quantities are unchecked at this one. No measured shift was compared for W. No measured shift was compared for Yb.", "limits": "There is no silicon channel, gate metal or fixed charge, and the layer was put at the interface by hand. The potentials have no explicit long-range electrostatics. PET-MAD's energies favour large dipoles more than r²SCAN's do, so it probably exaggerates differences between layers. The slab's free faces can set its gap. The melt's height is fixed by an assumed volume for each oxide, which the added thickness mostly repeats.", "note": "This is one small glass. Its step scatters from glass to glass by 0.6 to 1.2 V, depending on the layer, so only the mean of many is a prediction. A state's shares are of its weight inside VASP's PAW spheres, and another division would give other shares.", "zero_of_the_shifts": "The blank only adds HfO₂ to HfO₂, which should shift nothing, yet its vacuum step lies 0.41 ± 0.05 V from that of the stack with no layer, for an unknown cause. So the zero of these shifts is unsure by about that much, and those from the blank were mostly more negative than the measured ones. This layer's mean shift is negative from the blank and positive from the stack with no layer, so the calculation doesn't show which way it moves a threshold.", "threshold_shift_of_all_cells_V": {"mean": -0.281, "standard_error": 0.092, "cells": 128, "mean_from_the_stack_with_no_layer": 0.129}, "r2SCAN": {"vacuum_step_hafnia_less_silica_eV": -0.478, "slab_gap_eV": 2.025, "highest_filled_state_shares": {"Si": 0.0, "O": 0.93, "Hf": 0.06, "Yb": 0.0, "W": 0.0}, "lowest_empty_state_shares": {"Si": 0.02, "O": 0.24, "Hf": 0.0, "Yb": 0.04, "W": 0.7}, "threshold_shift_V": -1.18, "largest_force_left_eV_per_angstrom": 0.186, "dopants": {"W": {"effective_coordination_number": 4.32, "oxygen_bond_angstrom": 1.828, "share_of_its_oxygens_on_Si": 0.22, "share_of_its_oxygens_on_Hf": 0.19}, "Yb": {"effective_coordination_number": 5.38, "oxygen_bond_angstrom": 2.202, "share_of_its_oxygens_on_Si": 0.17, "share_of_its_oxygens_on_Hf": 0.4}}, "Si_O_Si_bridges": 44, "oxygens_on_one_Si": 8, "O_O_bonds": 0}, "structure_from_the_learned_potentials": {"cell_angstrom": [10.5, 10.5, 32.0], "elements": "Si O Si Si Si O O O O Si O O Si O O O O O Si O O Si O O Si Si O Si O Si O O O O Si O O Si O Si O O O Si Si O Si Si Si O Si O O O Si O O O O O O O O Si O O O O O Si O O Hf O Hf O O O O O O Hf O O O Hf Hf O Hf O O Hf Hf Hf O O Hf O Hf O O Hf Hf Hf O Hf O O O Hf O O Hf Hf Hf O O O O O O Hf O O Hf O O O O O O O O O O Hf O O Hf Hf O O O O O Yb W O O O O O O Yb O O Yb W O O Yb O O O O W O W O O O O O O W O O O O W Yb Yb O", "tags": "000010011100010000011100110110011101101110000110110000111001101111001000221212122212212122222111211121122122221122122121122111222221111112111111111111111111111111111111111111111111111", "positions_angstrom": [[8.664, 9.329, 6.462], [10.185, 8.838, 6.401], [7.684, 6.596, 6.315], [7.259, 2.282, 8.74], [8.858, 8.626, 11.384], [2.057, 10.131, 6.383], [5.978, 1.662, 7.947], [2.463, 5.877, 11.591], [9.691, 3.51, 18.018], [2.807, 2.31, 9.368], [9.453, 3.037, 5.468], [3.985, 9.291, 7.858], [4.941, 5.082, 6.488], [9.688, 2.212, 11.404], [10.035, 4.465, 7.717], [1.264, 8.725, 8.446], [8.048, 9.364, 7.982], [1.68, 3.224, 8.514], [7.469, 8.053, 8.781], [3.335, 10.254, 12.849], [3.642, 7.328, 9.796], [2.965, 9.511, 14.251], [6.226, 5.941, 5.972], [8.746, 0.332, 5.851], [5.219, 4.359, 9.417], [3.929, 6.458, 11.138], [8.416, 2.32, 7.625], [9.173, 0.881, 10.616], [4.108, 3.211, 9.524], [5.539, 1.998, 6.401], [4.389, 0.881, 6.131], [8.71, 7.934, 12.835], [10.21, 8.278, 10.564], [7.807, 1.325, 9.907], [3.386, 0.126, 7.172], [2.751, 1.486, 10.821], [0.456, 4.979, 10.107], [2.026, 5.938, 6.335], [10.33, 0.245, 9.65], [3.177, 10.415, 11.207], [6.716, 3.692, 9.363], [6.88, 1.986, 5.478], [7.811, 8.13, 5.713], [4.512, 8.522, 9.159], [0.859, 4.606, 8.631], [4.653, 4.53, 17.21], [0.114, 2.592, 12.653], [1.22, 8.806, 6.825], [1.004, 5.23, 11.587], [4.99, 5.263, 10.731], [9.922, 4.499, 6.088], [8.8, 5.603, 5.692], [1.813, 5.718, 7.936], [5.887, 7.891, 8.64], [9.074, 6.41, 13.238], [1.111, 3.793, 12.348], [7.163, 3.024, 16.723], [4.932, 5.23, 8.091], [3.539, 5.602, 5.869], [1.871, 9.538, 10.866], [9.826, 2.817, 14.117], [0.9, 5.006, 5.572], [4.419, 9.737, 10.358], [0.687, 9.335, 9.82], [7.708, 8.111, 10.373], [8.78, 10.219, 11.681], [4.967, 3.49, 6.177], [1.839, 7.519, 6.082], [10.26, 5.999, 12.238], [8.409, 1.913, 6.054], [7.998, 6.759, 7.929], [3.024, 1.074, 8.416], [6.285, 5.244, 25.006], [7.397, 3.495, 24.716], [3.917, 8.871, 19.87], [10.118, 10.492, 24.518], [8.779, 5.053, 22.615], [7.727, 1.746, 26.53], [6.096, 5.263, 22.906], [4.918, 1.742, 26.482], [10.117, 3.488, 24.514], [3.621, 10.492, 26.105], [3.497, 5.403, 22.56], [2.148, 10.491, 24.713], [7.398, 10.497, 24.716], [9.994, 0.008, 22.474], [1.033, 1.742, 24.995], [3.484, 0.428, 20.936], [1.035, 8.742, 24.998], [2.476, 8.743, 26.528], [2.476, 1.744, 26.521], [8.873, 3.492, 26.103], [1.035, 5.241, 24.996], [4.709, 3.61, 22.4], [9.389, 0.528, 15.572], [8.558, 9.187, 19.448], [6.286, 8.746, 25.004], [0.785, 5.255, 22.822], [7.325, 5.227, 21.224], [0.929, 1.706, 22.784], [4.869, 10.495, 24.522], [4.673, 7.027, 22.389], [2.05, 5.297, 21.11], [8.872, 10.494, 26.105], [7.729, 5.243, 26.532], [9.91, 3.37, 22.331], [10.17, 1.743, 26.474], [4.919, 5.243, 26.481], [2.147, 6.992, 24.714], [6.282, 1.745, 25.005], [4.144, 9.618, 15.357], [0.675, 3.582, 20.658], [3.621, 6.991, 26.106], [3.619, 3.492, 26.105], [7.362, 8.522, 20.929], [10.116, 6.991, 24.514], [4.919, 8.742, 26.478], [8.565, 6.815, 20.851], [2.476, 5.242, 26.527], [0.654, 8.695, 22.958], [6.154, 8.721, 22.861], [8.875, 6.992, 26.106], [7.729, 8.748, 26.532], [0.772, 6.966, 20.797], [4.94, 10.401, 22.312], [3.709, 8.751, 22.08], [4.868, 6.992, 24.521], [10.171, 5.24, 26.471], [4.868, 3.492, 24.523], [2.148, 3.494, 24.71], [10.171, 8.737, 26.474], [7.036, 4.766, 18.851], [6.066, 6.886, 20.844], [5.769, 9.759, 20.524], [5.623, 1.783, 22.763], [10.02, 6.981, 22.405], [3.022, 3.149, 21.539], [7.397, 6.996, 24.722], [0.15, 8.694, 19.548], [1.896, 1.632, 20.866], [9.681, 6.015, 14.684], [0.684, 7.606, 15.802], [3.583, 6.886, 20.458], [0.898, 1.259, 13.168], [2.722, 4.825, 19.238], [5.508, 6.231, 13.925], [8.117, 3.3, 18.794], [4.419, 1.972, 16.048], [1.482, 5.204, 16.442], [1.088, 2.168, 16.287], [8.77, 8.906, 22.263], [1.961, 1.788, 18.828], [8.485, 5.508, 16.699], [8.485, 10.275, 17.626], [3.29, 7.369, 16.835], [10.211, 7.048, 18.256], [1.356, 3.721, 18.144], [5.139, 8.766, 16.797], [5.972, 4.106, 14.61], [8.487, 3.526, 20.56], [8.317, 4.265, 15.024], [2.074, 9.011, 19.16], [7.732, 1.562, 18.735], [0.431, 10.489, 20.696], [3.528, 5.618, 14.637], [0.394, 1.195, 15.002], [4.058, 9.897, 17.959], [2.341, 6.582, 15.606], [8.558, 8.324, 16.429], [7.678, 5.564, 13.338], [5.521, 4.201, 20.685], [5.724, 7.468, 15.634], [4.671, 7.193, 12.337], [2.499, 7.982, 14.163], [5.447, 3.351, 16.18], [0.069, 9.908, 17.87], [5.243, 7.769, 18.413], [6.509, 9.849, 16.849], [8.886, 1.663, 22.397], [9.611, 6.957, 16.572], [4.781, 5.621, 19.137], [2.075, 0.077, 17.604], [1.705, 10.343, 15.135]]}, "structure_after_r2SCAN": {"cell_angstrom": [10.5, 10.5, 32.0], "elements": "Si O Si Si Si O O O O Si O O Si O O O O O Si O O Si O O Si Si O Si O Si O O O O Si O O Si O Si O O O Si Si O Si Si Si O Si O O O Si O O O O O O O O Si O O O O O Si O O Hf O Hf O O O O O O Hf O O O Hf Hf O Hf O O Hf Hf Hf O O Hf O Hf O O Hf Hf Hf O Hf O O O Hf O O Hf Hf Hf O O O O O O Hf O O Hf O O O O O O O O O O Hf O O Hf Hf O O O O O Yb W O O O O O O Yb O O Yb W O O Yb O O O O W O W O O O O O O W O O O O W Yb Yb O", "tags": "000010011100010000011100110110011101101110000110110000111001101111001000221212122212212122222111211121122122221122122121122111222221111112111111111111111111111111111111111111111111111", "positions_angstrom": [[8.664, 9.329, 6.462], [10.185, 8.838, 6.401], [7.684, 6.596, 6.315], [7.259, 2.282, 8.74], [8.89, 8.643, 11.38], [2.057, 10.131, 6.383], [5.978, 1.662, 7.947], [2.546, 5.863, 11.599], [10.027, 3.402, 18.025], [2.817, 2.312, 9.37], [9.453, 3.037, 5.468], [3.985, 9.291, 7.858], [4.941, 5.082, 6.488], [9.763, 2.207, 11.43], [10.035, 4.465, 7.717], [1.264, 8.725, 8.446], [8.048, 9.364, 7.982], [1.68, 3.224, 8.514], [7.469, 8.053, 8.781], [3.47, 10.248, 12.85], [3.664, 7.325, 9.813], [3.175, 9.51, 14.281], [6.226, 5.941, 5.972], [8.746, 0.332, 5.851], [5.231, 4.361, 9.413], [3.999, 6.463, 11.158], [8.416, 2.32, 7.625], [9.215, 0.905, 10.621], [4.116, 3.218, 9.51], [5.539, 1.998, 6.401], [4.389, 0.881, 6.131], [8.799, 7.968, 12.839], [10.243, 8.307, 10.56], [7.848, 1.364, 9.915], [3.386, 0.126, 7.172], [2.806, 1.488, 10.823], [0.496, 4.982, 10.114], [2.026, 5.938, 6.335], [10.379, 0.275, 9.651], [3.239, 10.42, 11.224], [6.725, 3.695, 9.346], [6.88, 1.986, 5.478], [7.811, 8.13, 5.713], [4.512, 8.522, 9.159], [0.859, 4.606, 8.631], [4.975, 4.49, 17.258], [0.219, 2.575, 12.666], [1.22, 8.806, 6.825], [1.081, 5.241, 11.584], [5.042, 5.264, 10.725], [9.922, 4.499, 6.088], [8.8, 5.603, 5.692], [1.813, 5.718, 7.936], [5.887, 7.891, 8.64], [9.227, 6.463, 13.262], [1.176, 3.805, 12.339], [7.469, 3.007, 16.693], [4.932, 5.23, 8.091], [3.539, 5.602, 5.869], [1.924, 9.556, 10.866], [9.97, 2.814, 14.139], [0.9, 5.006, 5.572], [4.461, 9.74, 10.342], [0.728, 9.358, 9.831], [7.742, 8.11, 10.368], [8.797, 10.235, 11.658], [4.967, 3.49, 6.177], [1.839, 7.519, 6.082], [10.39, 6.076, 12.231], [8.409, 1.913, 6.054], [7.998, 6.759, 7.929], [3.024, 1.074, 8.416], [6.723, 5.163, 24.988], [7.834, 3.413, 24.698], [4.237, 8.833, 19.917], [10.556, 10.41, 24.5], [9.192, 4.964, 22.602], [8.165, 1.664, 26.512], [6.507, 5.186, 22.9], [5.356, 1.66, 26.464], [10.555, 3.406, 24.496], [4.059, 10.41, 26.087], [3.913, 5.322, 22.551], [2.586, 10.409, 24.695], [7.836, 10.415, 24.698], [10.401, -0.043, 22.478], [1.471, 1.66, 24.977], [3.835, 0.315, 20.965], [1.473, 8.66, 24.98], [2.914, 8.661, 26.51], [2.914, 1.663, 26.503], [9.311, 3.41, 26.085], [1.473, 5.159, 24.978], [5.104, 3.526, 22.397], [9.625, 0.531, 15.649], [8.897, 9.131, 19.461], [6.724, 8.664, 24.986], [1.2, 5.181, 22.813], [7.725, 5.155, 21.235], [1.347, 1.634, 22.767], [5.307, 10.413, 24.504], [5.077, 6.944, 22.398], [2.444, 5.262, 21.123], [9.31, 10.412, 26.087], [8.167, 5.161, 26.514], [10.319, 3.313, 22.332], [10.608, 1.661, 26.456], [5.357, 5.162, 26.462], [2.585, 6.91, 24.696], [6.72, 1.663, 24.987], [4.33, 9.648, 15.408], [1.069, 3.523, 20.626], [4.059, 6.909, 26.088], [4.056, 3.41, 26.087], [7.736, 8.442, 20.945], [10.554, 6.909, 24.496], [5.357, 8.66, 26.46], [8.934, 6.758, 20.906], [2.914, 5.16, 26.508], [1.064, 8.624, 22.944], [6.578, 8.648, 22.847], [9.313, 6.91, 26.088], [8.167, 8.666, 26.513], [1.147, 6.902, 20.807], [5.337, 10.324, 22.311], [4.12, 8.673, 22.128], [5.306, 6.911, 24.503], [10.609, 5.158, 26.453], [5.306, 3.41, 24.504], [2.586, 3.412, 24.691], [10.609, 8.656, 26.456], [7.404, 4.774, 18.868], [6.444, 6.798, 20.835], [6.126, 9.659, 20.526], [6.012, 1.697, 22.743], [10.423, 6.93, 22.405], [3.429, 3.049, 21.543], [7.835, 6.914, 24.703], [0.494, 8.69, 19.563], [2.29, 1.57, 20.859], [9.875, 6.074, 14.685], [0.938, 7.634, 15.815], [3.957, 6.843, 20.489], [1.048, 1.265, 13.16], [3.107, 4.765, 19.265], [5.699, 6.231, 13.899], [8.433, 3.254, 18.792], [4.671, 1.941, 16.012], [1.704, 5.228, 16.519], [1.35, 2.231, 16.265], [9.202, 8.873, 22.205], [2.324, 1.72, 18.821], [8.814, 5.434, 16.751], [8.781, 10.225, 17.667], [3.546, 7.388, 16.845], [10.544, 7.019, 18.323], [1.678, 3.662, 18.229], [5.419, 8.747, 16.813], [6.207, 4.132, 14.622], [8.872, 3.469, 20.549], [8.524, 4.288, 15.044], [2.413, 8.953, 19.157], [8.009, 1.513, 18.74], [0.811, 10.457, 20.692], [3.759, 5.602, 14.657], [0.614, 1.212, 15.03], [4.398, 9.879, 18.023], [2.573, 6.581, 15.63], [8.814, 8.256, 16.547], [7.86, 5.582, 13.356], [5.918, 4.117, 20.699], [5.953, 7.489, 15.563], [4.784, 7.198, 12.323], [2.74, 7.974, 14.178], [5.723, 3.312, 16.181], [0.394, 9.893, 17.908], [5.573, 7.705, 18.384], [6.803, 9.834, 16.83], [9.306, 1.615, 22.416], [9.914, 6.905, 16.646], [5.17, 5.559, 19.174], [2.412, 0.008, 17.597], [1.911, 10.347, 15.119]]}, "run_times": ["melt and quench of 2 cells with the learned potential PET-MAD, 64 runs (183 atoms): 2,363 to 5,221 s each on 4 vCPUs (AMD EPYC, Intel Xeon).", "r²SCAN relaxation in VASP, 128 runs (183 atoms): 1,918 to 6,652 s each on 16 vCPUs (AMD EPYC, Intel Xeon).", "HSE06 single point in VASP, 4 runs (183 atoms): 1,917 to 3,871 s each on 16 vCPUs (AMD EPYC)."]}